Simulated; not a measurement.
{"material": "amorphous SiO₂/largely crystalline HfO₂ with an oxide layer of 50% Dy and 50% Y", "family": "dipole layers between amorphous silica and largely crystalline hafnia", "design": {"dopant": "Dy", "codopant": "Y", "share": 50}, "added_cations_1e14_per_cm2": {"Dy": 3.63, "Y": 3.63}, "method": "Learned potentials made this structure. NEP89 quenched the two films, and PET-MAD relaxed them, and then, with every mass set to 25 u, melted the middle of the stack at 5000 K, held it at 3200 K for 4.5 ps, cooled it to 1400 K in 9 ps and then to 100 K, and relaxed it. r²SCAN in our DFT code at 500 eV (PAW, Γ point, dipole correction) then relaxed it for up to 12 steps, towards 0.12 eV/Å. Atoms tagged 0 stayed where the potentials put them, and those tagged 2 moved as one body. The undoped stacks' and crystalline oxides' values were calculated beforehand in our DFT code, with the same PAW files. A threshold shift is the vacuum step of a blank, which is the same stack with a layer of HfO₂, less this stack's. The learned potential is poor for open 4f shells, so it melted Y in place of Dy, and only the DFT relaxation tells the two apart. There Dy is trivalent, with its 4f electrons held in the core, so their levels are left out of the gap.", "check_against_measurements": "This method missed its check: for six elements, differences between mean shifts were 0.32 V off, where 0.25 was allowed and predicting no change gives 0.44. That supports a large change's direction, and not its size. The other quantities are unchecked. Measured with Dy alone, in other stacks: about −0.25 V from a 1 nm cap, of which an unknown share reached the interface (Van Elshocht et al., Journal of Vacuum Science and Technology B 27, 209, 2009). Measured with Y alone, in other stacks: −0.14 V for 0.1 nm of its oxide, and −0.22 V for 0.7 nm (Zheng et al., IEEE Transactions on Electron Devices, 2022).", "limits": "There is no silicon channel, gate metal or fixed charge, and the layer was put at the interface by hand. The potentials have no explicit long-range electrostatics. PET-MAD's energies favour large dipoles more than r²SCAN's do, so it probably exaggerates differences between layers. The slab's free faces can set its gap. The melt's height is fixed by an assumed volume for each oxide, which the added thickness mostly repeats.", "note": "This is one small glass. Its step scatters from glass to glass by 0.6 to 1.2 V, depending on the layer, so only the mean of many is a prediction. A state's shares are as our DFT code divides it among the atoms, and another division would give other shares.", "caution": "Some of these results are doubtful; see the notes after them.", "zero_of_the_shifts": "The blank only adds HfO₂ to HfO₂, which should shift nothing, yet its vacuum step lies 0.26 ± 0.05 V from that of the stack with no layer, for an unknown cause. So the zero of these shifts is unsure by about that much, and those from the blank were mostly more negative than the measured ones.", "threshold_shift_of_all_cells_V": {"mean": -0.301, "standard_error": 0.07, "cells": 128, "mean_from_the_stack_with_no_layer": -0.036}, "r2SCAN": {"vacuum_step_hafnia_less_silica_eV": -0.225, "slab_gap_eV": 3.747, "highest_filled_state_shares": {"O": 0.93, "Si": 0.0, "Hf": 0.07, "Y": 0.0, "Dy": 0.0}, "lowest_empty_state_shares": {"O": 0.48, "Si": 0.0, "Hf": 0.51, "Y": 0.0, "Dy": 0.0}, "threshold_shift_V": -0.549, "largest_force_left_eV_per_angstrom": 0.159, "dopants": {"Dy": {"effective_coordination_number": 4.91, "oxygen_bond_angstrom": 2.229, "share_of_its_oxygens_on_Si": 0.6, "share_of_its_oxygens_on_Hf": 0.4}, "Y": {"effective_coordination_number": 5.49, "oxygen_bond_angstrom": 2.267, "share_of_its_oxygens_on_Si": 0.5, "share_of_its_oxygens_on_Hf": 0.59}}, "Si_O_Si_bridges": 41, "oxygens_on_one_Si": 14, "O_O_bonds": 0}, "structure_from_the_learned_potentials": {"cell_angstrom": [10.5, 10.5, 29.0], "elements": "O O O O O O Si O O O O Si O Si O O O O O O Si Si O O O Si O O Si Si O O Si O O O Si Si O O O Si O Si O Si O O O O O Si Si Si O O Si Si O Si O Si O Si O O O Si O O O Si O O O Hf O O O Hf Hf Hf O O O Hf Hf O O O O O O O O O O O Hf O O Hf O Hf O Hf O O Hf Hf O O Hf O O Hf Hf Hf O O O O O Hf Hf Hf O O O O O O Hf O O O Hf Hf O O Hf Hf O O Y O Y O O O Dy Dy O O Dy O O O O Dy O Y Y O", "tags": "10001101011011010100010001101011110100110100101110011000110110110010001012112222121121221212222111111221211221212112211222212111121221121112221211111111111111111111", "positions_angstrom": [[0.624, 2.949, 11.625], [0.661, 9.747, 8.045], [6.392, 0.08, 5.78], [7.056, 6.276, 7.67], [10.4, 0.615, 12.726], [6.801, 3.985, 9.494], [3.548, 4.322, 8.292], [4.834, 9.234, 15.724], [1.014, 5.761, 5.422], [2.074, 8.907, 10.143], [7.212, 7.448, 12.348], [2.032, 4.522, 5.721], [5.009, 6.371, 11.455], [6.788, 9.886, 9.759], [0.21, 8.219, 5.927], [8.612, 2.106, 9.34], [8.786, 9.761, 6.77], [3.662, 5.436, 9.447], [6.623, 9.384, 8.195], [3.448, 2.837, 8.939], [7.683, 5.137, 8.601], [5.68, 7.802, 11.872], [4.848, 4.446, 7.323], [6.923, 8.059, 5.845], [3.56, 4.6, 5.069], [10.275, 6.197, 9.427], [5.027, 2.933, 13.099], [0.083, 6.417, 7.834], [1.606, 10.168, 9.289], [8.781, 2.547, 7.795], [8.213, 9.677, 10.418], [0.524, 5.344, 12.691], [5.162, 7.921, 14.803], [4.914, 8.375, 13.213], [0.452, 0.403, 5.667], [2.814, 4.438, 11.719], [10.4, 6.648, 6.224], [6.131, 1.59, 6.348], [0.733, 5.009, 10.014], [0.934, 8.694, 12.59], [1.228, 3.154, 5.272], [1.116, 4.463, 11.506], [7.602, 1.926, 6.907], [0.953, 1.858, 6.233], [0.029, 7.442, 10.461], [5.069, 4.354, 5.716], [8.7, 5.867, 9.631], [6.323, 1.017, 10.026], [7.334, 2.563, 11.753], [2.431, 1.623, 6.843], [10.278, 2.245, 7.287], [0.952, 1.369, 11.76], [7.264, 2.507, 10.172], [3.51, 1.493, 8.035], [5.62, 2.829, 5.396], [5.017, 1.381, 7.501], [7.767, 6.944, 13.842], [7.654, 0.726, 14.997], [8.871, 6.285, 5.737], [3.564, 5.756, 11.019], [0.88, 0.74, 10.252], [7.275, 6.494, 6.078], [8.038, 5.36, 14.103], [1.383, 7.974, 11.242], [2.263, 4.556, 7.333], [8.531, 4.134, 7.663], [5.72, 9.018, 10.766], [10.399, 9.663, 6.6], [6.222, 5.468, 5.324], [3.064, 0.186, 8.844], [2.522, 6.879, 11.468], [7.186, 9.444, 6.659], [3.18, 1.132, 15.049], [4.004, 10.22, 23.918], [3.105, 10.338, 17.544], [9.276, 7.644, 19.556], [9.24, 2.574, 21.917], [7.5, 7.78, 23.873], [7.506, 10.223, 23.921], [5.751, 3.821, 23.501], [5.696, 2.226, 19.622], [7.502, 1.163, 22.396], [7.713, 0.099, 13.466], [7.524, 1.194, 20.188], [4.001, 2.528, 23.868], [0.879, 10.293, 17.546], [4.006, 6.408, 22.395], [9.253, 0.044, 22.107], [0.566, 3.888, 15.357], [4.0, 4.971, 23.926], [9.013, 6.562, 17.936], [2.246, 2.567, 21.916], [0.506, 4.967, 23.931], [9.248, 7.821, 21.915], [5.755, 0.045, 22.104], [7.207, 3.628, 19.591], [9.399, 1.269, 18.141], [6.706, 7.485, 14.923], [2.144, 2.26, 19.517], [7.612, 6.295, 20.224], [4.372, 3.764, 15.567], [5.755, 9.073, 23.493], [5.749, 2.571, 21.913], [4.606, 4.824, 17.214], [7.501, 4.972, 23.93], [9.073, 2.527, 19.683], [5.827, 6.26, 18.189], [0.496, 2.525, 23.871], [9.25, 3.822, 23.505], [5.854, 7.476, 19.777], [5.754, 5.292, 22.111], [5.848, 1.121, 17.936], [7.503, 6.411, 22.401], [4.638, 8.905, 19.125], [6.069, 1.294, 14.928], [2.257, 9.07, 23.494], [0.507, 6.405, 22.398], [4.534, 0.608, 16.399], [8.411, 2.183, 15.287], [2.262, 7.817, 21.909], [7.495, 2.529, 23.874], [4.01, 7.778, 23.866], [9.254, 5.295, 22.118], [2.208, 6.027, 19.556], [4.003, 1.159, 22.393], [10.2, 2.548, 16.548], [1.779, 4.157, 19.516], [7.449, 8.692, 19.544], [1.498, 8.891, 16.051], [0.511, 7.776, 23.865], [4.017, 6.477, 20.339], [2.254, 5.289, 22.108], [9.254, 9.074, 23.498], [9.885, 9.186, 18.43], [9.323, 3.809, 18.052], [0.504, 10.216, 23.924], [7.693, 5.144, 18.3], [2.93, 9.42, 20.043], [3.932, 1.164, 20.261], [2.251, 0.041, 22.105], [0.502, 1.157, 22.398], [2.252, 3.821, 23.501], [2.042, 8.087, 18.927], [5.756, 7.82, 21.909], [1.485, 10.295, 14.272], [1.376, 2.009, 17.681], [6.544, 3.598, 14.722], [6.657, 4.409, 16.725], [7.817, 10.121, 16.106], [0.362, 1.972, 20.376], [5.906, 1.125, 12.495], [9.162, 9.332, 12.313], [0.238, 0.71, 15.796], [1.546, 0.114, 19.505], [7.804, 10.32, 18.214], [9.205, 7.654, 13.932], [4.237, 6.776, 15.427], [2.949, 5.912, 17.672], [2.363, 1.244, 12.56], [3.108, 3.015, 13.933], [0.381, 6.547, 20.301], [3.244, 8.065, 17.039], [10.266, 5.695, 14.573], [4.391, 3.426, 18.64]]}, "structure_after_r2SCAN": {"cell_angstrom": [10.5, 10.5, 29.0], "elements": "O O O O O O Si O O O O Si O Si O O O O O O Si Si O O O Si O O Si Si O O Si O O O Si Si O O O Si O Si O Si O O O O O Si Si Si O O Si Si O Si O Si O Si O O O Si O O O Si O O O Hf O O O Hf Hf Hf O O O Hf Hf O O O O O O O O O O O Hf O O Hf O Hf O Hf O O Hf Hf O O Hf O O Hf Hf Hf O O O O O Hf Hf Hf O O O O O O Hf O O O Hf Hf O O Hf Hf O O Y O Y O O O Dy Dy O O Dy O O O O Dy O Y Y O", "tags": "10001101011011010100010001101011110100110100101110011000110110110010001012112222121121221212222111111221211221212112211222212111121221121112221211111111111111111111", "positions_angstrom": [[0.728, 3.073, 11.836], [0.661, 9.747, 8.045], [6.392, 0.08, 5.78], [7.056, 6.276, 7.67], [10.376, 0.593, 12.339], [6.777, 4.018, 9.48], [3.548, 4.322, 8.292], [4.652, 9.247, 15.48], [1.014, 5.761, 5.422], [1.732, 9.357, 10.437], [7.162, 7.533, 12.194], [2.032, 4.522, 5.721], [4.984, 6.45, 11.37], [6.806, 9.946, 9.706], [0.21, 8.219, 5.927], [8.592, 2.164, 9.362], [8.786, 9.761, 6.77], [3.658, 5.468, 9.393], [6.623, 9.384, 8.195], [3.448, 2.837, 8.939], [7.683, 5.137, 8.601], [5.642, 7.9, 11.728], [4.848, 4.446, 7.323], [6.923, 8.059, 5.845], [3.56, 4.6, 5.069], [10.246, 6.207, 9.407], [4.736, 2.888, 12.705], [0.083, 6.417, 7.834], [1.524, 10.378, 9.257], [8.781, 2.547, 7.795], [8.238, 9.685, 10.296], [0.429, 5.607, 12.583], [4.987, 7.957, 14.549], [4.827, 8.532, 12.996], [0.452, 0.403, 5.667], [2.731, 4.676, 11.704], [10.4, 6.648, 6.224], [6.131, 1.59, 6.348], [0.676, 4.995, 9.98], [0.777, 8.527, 12.673], [1.228, 3.154, 5.272], [1.045, 4.618, 11.519], [7.602, 1.926, 6.907], [0.953, 1.858, 6.233], [0.01, 7.497, 10.35], [5.069, 4.354, 5.716], [8.679, 5.878, 9.631], [6.325, 1.059, 9.943], [7.134, 2.602, 11.767], [2.431, 1.623, 6.843], [10.278, 2.245, 7.287], [0.949, 1.472, 11.526], [7.226, 2.552, 10.188], [3.51, 1.493, 8.035], [5.62, 2.829, 5.396], [5.017, 1.381, 7.501], [7.648, 6.968, 13.698], [7.392, 0.736, 14.643], [8.871, 6.285, 5.737], [3.522, 5.896, 10.93], [0.888, 1.222, 9.909], [7.275, 6.494, 6.078], [7.966, 5.395, 13.87], [1.261, 8.062, 11.237], [2.263, 4.556, 7.333], [8.531, 4.134, 7.663], [5.675, 9.125, 10.65], [10.399, 9.663, 6.6], [6.222, 5.468, 5.324], [3.064, 0.186, 8.844], [2.55, 7.131, 11.156], [7.186, 9.444, 6.659], [2.975, 1.192, 14.814], [3.78, 10.188, 23.424], [2.894, 10.36, 17.323], [9.039, 7.569, 19.07], [9.017, 2.541, 21.422], [7.277, 7.748, 23.378], [7.282, 10.191, 23.426], [5.528, 3.789, 23.006], [5.479, 2.295, 19.184], [7.279, 1.13, 21.901], [7.463, 0.1, 13.123], [7.3, 1.206, 19.718], [3.778, 2.495, 23.373], [0.554, 10.303, 17.166], [3.783, 6.375, 21.9], [9.03, 0.011, 21.612], [0.364, 3.907, 14.978], [3.777, 4.938, 23.432], [8.832, 6.511, 17.388], [2.023, 2.535, 21.421], [0.283, 4.935, 23.436], [9.025, 7.789, 21.42], [5.532, 0.012, 21.609], [6.983, 3.645, 19.099], [9.206, 1.216, 17.695], [6.487, 7.416, 14.714], [1.912, 2.301, 19.026], [7.404, 6.237, 19.695], [4.161, 3.893, 15.052], [5.532, 9.04, 22.998], [5.525, 2.538, 21.418], [4.383, 4.856, 16.732], [7.278, 4.94, 23.436], [8.852, 2.524, 19.201], [5.622, 6.266, 17.662], [0.273, 2.493, 23.376], [9.027, 3.79, 23.01], [5.631, 7.432, 19.296], [5.531, 5.259, 21.616], [5.666, 1.137, 17.543], [7.28, 6.378, 21.906], [4.468, 8.857, 18.604], [5.804, 1.292, 14.568], [2.033, 9.037, 22.999], [0.283, 6.372, 21.903], [4.33, 0.614, 16.113], [8.162, 2.178, 14.882], [2.039, 7.784, 21.414], [7.272, 2.497, 23.379], [3.787, 7.746, 23.372], [9.031, 5.263, 21.624], [1.993, 6.045, 19.12], [3.779, 1.126, 21.898], [9.961, 2.537, 16.083], [1.553, 4.181, 18.995], [7.24, 8.643, 19.132], [1.304, 8.928, 15.74], [0.288, 7.743, 23.37], [3.843, 6.392, 19.841], [2.031, 5.257, 21.613], [9.03, 9.042, 23.004], [9.616, 9.142, 17.987], [9.083, 3.774, 17.555], [0.281, 10.184, 23.429], [7.465, 5.122, 17.768], [2.757, 9.594, 19.449], [3.706, 1.166, 19.766], [2.028, 0.009, 21.61], [0.278, 1.125, 21.903], [2.029, 3.789, 23.006], [1.839, 8.109, 18.529], [5.532, 7.788, 21.414], [1.386, 10.296, 13.994], [1.133, 2.01, 17.203], [6.37, 3.608, 14.183], [6.423, 4.366, 16.225], [7.554, 10.115, 15.732], [0.138, 2.074, 19.884], [5.524, 1.042, 12.245], [9.04, 9.354, 12.244], [-0.022, 0.681, 15.344], [1.2, 0.153, 19.094], [7.557, 10.301, 17.847], [9.024, 7.75, 13.908], [3.981, 6.818, 15.023], [2.703, 5.915, 17.221], [2.372, 1.164, 12.244], [2.84, 3.034, 13.615], [0.136, 6.507, 19.808], [3.033, 8.059, 16.694], [10.188, 5.875, 14.534], [4.162, 3.412, 18.126]]}, "notes_on_the_results": {"known_limit": "Where our DFT code holds a lanthanide's 4f shell in the core, it uses pslibrary's PAW files with an added f projector. That projector was set by agreement with VASP, so a repeat in VASP isn't wholly independent. "}, "run_times": ["melt and quench of 2 cells with the learned potential PET-MAD, 64 runs (164 atoms): 2,441 to 5,552 s each on 4 vCPUs (AMD EPYC, Intel Xeon).", "r²SCAN relaxation in our DFT code, 128 runs (164 atoms): 108 to 2,228 s each on 16 vCPUs (AMD EPYC, Intel Xeon).", "HSE06 single point in our DFT code, 4 runs (164 atoms): 458 to 1,429 s each on 16 vCPUs (AMD EPYC, Intel Xeon)."]}